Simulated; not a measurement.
{"property": "binding of a point defect to a dislocation", "host": "ZnTe", "host_structure": "zinc-blende", "dislocation": "30° Shockley partial", "burgers_vector": "1/6⟨112⟩, 2.50 Å long", "line": "⟨110⟩", "glide_plane": "{111}", "core": "Zn core", "form": "glide set, unreconstructed", "defect": "Sb in place of Te", "series": ["Substitutes for Te, and its vacancy, at the 30° Shockley partial (Zn core) in ZnTe, by defect", "Sb in place of Te at the dislocations of ZnTe, by dislocation"], "definition": "The defect's energy in the perfect crystal less that at its best place found at the core, each over the same cell without it, so that a positive value means attraction. The defect is defined by the atoms added and removed, and may take any shape. The main value has the Fermi level at the middle of each method's own gap, and on each side the charge that HSE06 makes stable there, among those found. The cores' own bands keep their filling.", "cell": "A periodic cell of 576 atoms, 17.3 Å long along the line, has two straight dislocations of opposite sign, joined by a ribbon of intrinsic stacking fault. Each lies 21 Å from the nearest other, and the cell was strained to cancel its mean stress, except along the line. The two cores are chemically unlike, and can carry opposite charges, which shifts each one's electrostatic potential. One dislocation takes the defect.", "method": "Plane-wave PAW DFT in our DFT code, at 0 K, with no vibrations or spin–orbit coupling. Every run has a cutoff of 330 eV (the middle of its fade, and below the program's default for many elements), with our DFT code's larger frozen core for Te, and Gaussian smearing of 0.01 eV. r²SCAN relaxed the structures, at its own lattice. The values in HSE06 and a dielectric-dependent r²SCAN hybrid (12.7% exact exchange, which is 1/ε∞ in r²SCAN) are single points on those. Each supercell's energy follows our DFT code's search for lower electronic states, magnetic ones included. The reference is a perfect supercell of 576 atoms with the same length along the line. Forces are under 0.02 eV/Å, at the k-point (¼, ¼, ¼). Charged cells have Kumagai and Oba's correction, with r²SCAN's static permittivity (a mean of 10.5), and the two cells are aligned by the potential at the atoms farthest from the cores. A charge counts only where our own test finds its carriers bound to the defect, and not spread through the cell or along a core. A carrier that only a hybrid's own relaxation would trap is missed.", "search": "At the core the learned potential PET-MAD made 57 relaxations, from unlike sites and from random leaps. At each charge of the main search another learned potential relaxed 35 starts. DFT relaxed 10 structures: the lowest of those and some sites picked for their strain or bonding, and at other charges its own lowest and some with a bond opened. The perfect crystal was searched likewise, with 7 in DFT.", "known_errors": "This kind of calculation missed its small check against measurements. In Si, r²SCAN binds neutral O 44% and neutral B 90% more strongly than measured, and neutral Au 53% more weakly, though measurements average over sites. A weaker check of sites, mostly against images of nitride alloys, passed with 9 of 10: in eight cases in GaN, AlN and diamond (four from one experiment) r²SCAN puts the solute on the observed side of the core, as its size alone would, and in GaN it picks the dislocation that gathers more Al, but not the one that gathers more Mg. Binding energies in other hosts, and the charge levels, are unchecked. In 15 repeats, a cell with 1.8 times the atoms changed r²SCAN's binding by 0.025 eV (3%) on average, and by up to 0.08 eV (20%) for a charged dopant in GaAs. In 5, a longer line changed it by 0.016 eV (1%) on average. In 29 random cases, two searches from different seeds, one twice as wide and neither with exchanges of atoms, gave main values within 0.05 eV in 25. For a vacancy and an interstitial in SiC they differed by 0.6 and 0.7 eV (19 and 66%). In 6 cases the energy at some charge differed by over 0.1 eV, so the other charges and the levels are less sure. On 67 bindings in 14 semiconductors, r²SCAN in VASP differed by 0.024 eV (2%) on average, and at most by 0.18 eV (43%), for Cu in InP. That leaves out five in which VASP ended in another spin state, and those in which it gave no value. In 58 tests of r²SCAN, PBEsol and RPBE on small cells, these settings gave forces within 0.5% of those at 600 eV with the default cores.", "doubts": ["A charged defect's binding here includes the electrostatic potential of a charged line, which depends on the distance to the other core, and in a real crystal on its screening."], "charge": {"at_the_core": -1, "in_the_perfect_crystal": -1}, "binding_energy_eV": {"r²SCAN": 0.53, "HSE06": 0.57, "dielectric-dependent r²SCAN hybrid": 0.56}, "agreement": "All find attraction. They span 0.04 eV, or 7% of their mean size.", "by_charge": {"+3": {"r²SCAN at the core": "not calculated", "r²SCAN in the perfect crystal": "leaves holes in a band"}, "+2": {"r²SCAN at the core": "not calculated", "r²SCAN in the perfect crystal": "leaves holes in a band"}, "+1": {"r²SCAN at the core": "leaves holes in a band", "r²SCAN in the perfect crystal": "4 Zn at 2.56–2.61 Å, 0.0 μB"}, "0": {"r²SCAN at the core": "leaves holes in a band", "r²SCAN in the perfect crystal": "4 Zn at 2.56–2.62 Å, 1.0 μB"}, "−1": {"r²SCAN at the core": "4 Zn at 2.51–2.61 Å, 0.0 μB", "r²SCAN in the perfect crystal": "4 Zn at 2.55 Å, 0.0 μB", "binding_eV": {"r²SCAN": 0.53, "HSE06": 0.57}}}, "charge_levels": {"about": "Transitions between the charges that count, in eV above the perfect crystal's valence edge, so with no shallow, hydrogen-like ones. HSE06 has only the charges that r²SCAN makes stable, or nearly so, in or near its gap, at the core or in the crystal. The core's are given only within the window in which the clean core stays neutral, as judged by the clean array's bands and by opening or forming a bond to trap two carriers, with like trials of one.", "r²SCAN": {"crystal's_gap": 1.8, "in_the_perfect_crystal": {"0/−1": 0.14}, "window": [0.44, 1.04], "at_the_core": "none found", "binding_eV_with_the_Fermi_level_at_the_window's_ends": [0.53, 0.53]}, "HSE06": {"crystal's_gap": 2.24, "in_the_perfect_crystal": {"0/−1": 0.24}, "window": [0.5, 1.39], "at_the_core": "none found", "binding_eV_with_the_Fermi_level_at_the_window's_ends": [0.57, 0.57]}}, "by_place": {"about": "r²SCAN's binding at each unlike place that it relaxed, with the charge −1 there and in the perfect crystal.", "columns": ["x from the core's middle (Å)", "y", "the clean site's volume (% over the crystal's)", "nearest atoms", "binding (eV)"], "rows": [[2.1, -1.0, 3.5, "4 Zn at 2.51–2.61 Å", 0.53], [-2.2, -1.0, 2.3, "4 Zn at 2.50–2.60 Å", 0.52], [-0.6, -4.5, 3.9, "4 Zn at 2.54–2.59 Å", 0.38], [0.0, 2.7, -1.9, "4 Zn at 2.50–2.56 Å", 0.37], [-10.0, 9.6, 0.0, "4 Zn at 2.55 Å", 0.0, "between the dislocations"]]}, "structures_in_r²SCAN": {"about": "Of the main states. Atoms are given in Å from the guest, with z along the line, and at the core y normal to {111}. The crystal's nearest neighbours are 2.65 Å apart. A Löwdin charge depends on its basis, and suits only a comparison of the two places.", "clean_core": {"period_ang": 4.32, "in_8.65_ang_of_line": {"rings_of_3_4_5_or_7_atoms": {}, "atoms_without_their_four_usual_neighbours": {"Zn bonded to 3 Te": 2}}, "shortest_and_longest_bonds_ang": {"Zn–Te": [2.56, 2.72]}, "least_and_greatest_bond_angle_deg": [93, 125]}, "at_the_core": {"ang_from_the_core's_middle": 2.4, "side": "away from the extra half-plane (stretched)", "clean_site's_Voronoi_volume_percent_over_the_crystal's": 3.5, "clean_site's_neighbours": {"Zn": 4}, "electron's_potential_energy_at_the_clean_site_over_the_far_atoms'_eV": -0.48, "nearest_atoms": "4 Zn at 2.51–2.61 Å", "ang_off_its_site": 0.07, "host_atoms_that_moved_over_0.3_bonds": 0, "Lowdin_charge_e": -1.29, "moment_added_to_the_cell_muB": 0.0, "charge_correction_eV": 0.06, "atoms": ["Sb 0.00 0.00 0.00", "Zn -2.14 1.17 0.58", "Zn 1.30 0.94 -2.01", "Zn -0.20 -2.57 -0.23", "Zn 1.26 0.91 2.10", "Te 1.06 -3.55 1.93", "Te 1.54 3.59 -1.74", "Te 0.06 0.00 -4.29", "Te 3.76 0.00 -2.12", "Zn -2.11 1.17 -3.59", "Te 3.74 0.00 2.22", "Te 0.05 0.01 4.37", "Te -2.16 3.75 0.73", "Te 1.06 -3.56 -2.38", "Te -2.74 -3.48 -0.59", "Te -4.37 0.04 1.26", "Zn 0.36 4.54 0.46", "Te 1.52 3.55 2.58"]}, "in_the_perfect_crystal": {"nearest_atoms": "4 Zn at 2.55 Å", "ang_off_its_site": 0.01, "host_atoms_that_moved_over_0.3_bonds": 0, "Lowdin_charge_e": -1.29, "moment_added_to_the_cell_muB": 0.0, "charge_correction_eV": 0.06, "atoms": ["Sb 0.00 0.00 0.00", "Zn -1.20 0.85 2.08", "Zn -1.20 0.85 -2.08", "Zn 2.41 0.85 0.00", "Zn 0.00 -2.55 0.00", "Te -0.01 0.00 4.33", "Te -0.01 0.00 -4.33", "Te 2.51 3.53 0.00", "Te -1.26 3.53 -2.17", "Te -1.26 3.53 2.17", "Te 3.76 0.00 -2.16", "Te 3.76 0.00 2.16", "Te -3.75 0.00 2.17", "Te -3.75 0.00 -2.17", "Te -2.49 -3.55 0.00", "Te 1.25 -3.55 2.15", "Te 1.25 -3.55 -2.16"]}}, "run_times": ["r²SCAN relaxation of the host alone in the dipole's cell, with a search for lower electronic states, in our DFT code (576 atoms): 57 s on one H100.", "a search of a defect's sites and shapes, with the learned potential PET-MAD, 2 runs (576 atoms): 204 to 232 s each on 16 vCPUs (AMD EPYC 9755).", "r²SCAN relaxation of the defect in the dipole's cell, with a search for lower electronic states, in our DFT code, 10 runs (576 atoms): 53 to 229 s each on one H100.", "relaxations with a learned potential, and not DFT, 8 runs (576 atoms): 2 to 6 s each on one shared H100.", "HSE06 single point of the defect in the dipole's cell, with a search for lower electronic states, in our DFT code, 2 runs (576 atoms): 130 to 145 s each on one H100.", "HSE06 single point of the host alone in the dipole's cell, with a search for lower electronic states, in our DFT code (576 atoms): 124 s on one H100.", "r²SCAN relaxation of carriers that the clean core traps, in the dipole's cell, with a search for lower electronic states, in our DFT code, 6 runs (576 atoms): 71 to 359 s each on one H100.", "HSE06 single point of carriers that the clean core traps, in the dipole's cell, with a search for lower electronic states, in our DFT code, 3 runs (576 atoms): 129 to 148 s each on one H100.", "r²SCAN relaxation of the host after the guest has left, in the dipole's cell, with a search for lower electronic states, in our DFT code, 2 runs (576 atoms): 71 to 76 s each on one H100.", "dielectric-dependent r²SCAN hybrid single point of the defect in the dipole's cell, with a search for lower electronic states, in our DFT code (576 atoms): 191 s on one H100.", "dielectric-dependent r²SCAN hybrid single point of the host alone in the dipole's cell, with a search for lower electronic states, in our DFT code (576 atoms): 190 s on one H100.", "r²SCAN relaxation of the host alone in the perfect supercell, with a search for lower electronic states, in our DFT code (576 atoms): 49 s on one H100.", "r²SCAN relaxation of the defect in the perfect supercell, with a search for lower electronic states, in our DFT code, 7 runs (576 atoms): 61 to 331 s each on one H100.", "HSE06 single point of the defect in the perfect supercell, with a search for lower electronic states, in our DFT code, 3 runs (576 atoms): 128 to 442 s each on one H100.", "HSE06 single point of the host alone in the perfect supercell, with a search for lower electronic states, in our DFT code (576 atoms): 127 s on one H100.", "dielectric-dependent r²SCAN hybrid single point of the defect in the perfect supercell, with a search for lower electronic states, in our DFT code (576 atoms): 178 s on one H100.", "dielectric-dependent r²SCAN hybrid single point of the host alone in the perfect supercell, with a search for lower electronic states, in our DFT code (576 atoms): 191 s on one H100."]}